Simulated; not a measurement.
{"material": "amorphous Hf₇₈La₁₄Si₈ oxide", "nominal_atomic_percent": {"Hf": 26.62, "La": 4.78, "O": 65.87, "Si": 2.73}, "how_its_cells_were_made": "The learned potential PET-MAD-S 1.6 cooled 6 melts of about 99 atoms (starting temperature 4400 to 4500 K) at 97 to 99 K/ps, with its pressure corrected to DFT's, to 45% of their starting temperature, and then to 300 K in a few ps. VASP, in r²SCAN+rVV10 without spin, then relaxed each glass's atoms and volume at 0 K. Springs kept the hot anions from pairing. So fast a quench leaves more disorder than a real glass has, and the composition may really crystallise or unmix.", "cell": "Number 5 of 6. One cell's values scatter about the glass's.", "atoms_in_the_cell": {"Hf": 26, "La": 6, "O": 65, "Si": 2}, "structure": {"method": "A learned potential's quench, last relaxed in r²SCAN+rVV10 by our DFT code.", "cubic_cell_side_angstrom": 10.873, "positions_angstrom": {"Hf": [[0.1, 3.26, 5.51], [3.38, 2.21, 4.58], [4.62, 10.41, 9.03], [9.43, 0.14, 5.84], [6.1, 1.77, 0.92], [0.53, 8.08, 5.52], [5.89, 7.19, 3.23], [9.63, 5.41, 7.72], [6.19, 4.79, 6.01], [7.28, 2.16, 4.41], [1.0, 3.86, 2.16], [1.88, 5.29, 9.96], [9.52, 6.39, 0.23], [4.1, 4.15, 1.39], [1.34, 8.53, 9.24], [4.02, 3.08, 7.77], [3.79, 7.66, 0.04], [1.97, 0.03, 7.15], [1.16, 7.46, 2.21], [7.96, 7.85, 6.39], [3.79, 9.9, 2.57], [8.99, 5.38, 3.78], [9.22, 8.65, 3.12], [3.18, 5.36, 4.37], [6.61, 9.24, 0.49], [0.96, 0.22, 3.34]], "La": [[2.11, 1.28, 10.78], [9.37, 1.21, 0.96], [6.32, 5.11, 9.79], [5.29, 10.47, 5.59], [3.96, 7.37, 6.98], [7.34, 1.64, 8.49]], "O": [[10.01, 7.17, 6.74], [5.05, 5.13, 7.7], [7.61, 5.93, 7.08], [2.06, 10.63, 1.74], [10.21, 8.03, 1.45], [7.76, 2.26, 10.66], [9.26, 9.05, 5.19], [3.42, 1.17, 8.86], [3.41, 1.49, 6.43], [6.09, 8.38, 6.47], [9.91, 3.37, 7.67], [1.47, 8.59, 7.23], [4.12, 2.06, 1.12], [0.13, 5.12, 0.75], [10.79, 1.98, 9.84], [5.48, 3.0, 9.12], [2.27, 6.98, 5.24], [5.32, 8.57, 9.78], [1.01, 8.95, 3.6], [0.34, 5.84, 8.86], [1.79, 4.23, 5.37], [9.86, 10.6, 2.99], [8.47, 10.16, 10.51], [0.57, 1.87, 1.84], [5.41, 10.51, 1.69], [7.44, 8.78, 2.33], [4.29, 3.84, 5.57], [4.88, 8.73, 3.87], [5.98, 3.86, 0.92], [10.39, 6.97, 3.83], [2.97, 9.48, 10.21], [3.09, 8.13, 1.94], [4.6, 5.61, 2.76], [2.23, 3.75, 0.47], [9.74, 4.85, 5.68], [10.32, 3.91, 3.41], [8.51, 5.88, 1.84], [5.04, 6.25, 5.06], [1.81, 5.69, 2.8], [7.88, 7.76, 10.38], [6.73, 2.89, 6.42], [2.97, 3.56, 3.06], [3.97, 5.59, 10.79], [7.7, 7.06, 4.34], [5.89, 0.2, 7.69], [7.51, 0.29, 5.33], [9.52, 0.8, 7.75], [0.57, 10.42, 5.62], [5.54, 7.6, 1.21], [3.11, 0.1, 4.13], [2.88, 7.04, 9.02], [3.68, 9.75, 7.28], [10.26, 8.23, 9.7], [7.47, 1.67, 2.43], [1.61, 7.24, 0.16], [8.66, 5.32, 9.57], [8.37, 9.07, 8.0], [1.08, 10.54, 8.87], [2.55, 3.98, 8.61], [7.31, 4.26, 4.25], [0.89, 1.87, 7.15], [1.29, 1.91, 4.37], [5.33, 1.69, 4.17], [6.03, 0.26, 10.33], [9.42, 1.92, 4.99]], "Si": [[8.79, 8.88, 9.54], [10.57, 1.98, 8.26]]}}, "density": {"method": "The volume that VASP's r²SCAN+rVV10 gave after the learned potential's quench.", "known_error": "It was 4% from the measured density (root mean square) in 45 oxide glasses and dense films.", "g_per_cm3": 8.49}, "thermal_conductivity": {"method": "Calculated by the harmonic theory of Allen and Feldman, in r²SCAN+rVV10 without spin, by our plane-wave PAW DFT code. That relaxed the cell's atoms again at its volume, to 0.003 eV/Å, and found its force constants by perturbation theory, at 500 eV and Γ. They were interpolated to 4×4×4 wavevectors, with the long-ranged forces of the Born charges. A mode's diffusivity sums its couplings to the others by the heat flux, and we gave that sum's delta function a Gaussian's standard deviation of 1.1 meV, which is four spacings of the lower half of the modes. The modes have Bose–Einstein statistics, and the structure is frozen at every temperature. Anharmonicity, the long free paths of sound waves, any electrons' heat and a film's interfaces are left out.", "known_error": "It usually reads low, and it failed its check on films. For about 55 bulk oxide glasses at room temperature, it gave a median 0.8 of the measured value, and 0.65 to 1.1 for eight in ten. About a quarter of those were measured as diffusivities, which we multiplied by our own heat capacities. For 19 oxide and nitride films the median was 0.8 too, but that range was 0.5 to 1.6, and it predicted the changes between one laboratory's films no better than assuming none. In–Zn and In–Ga–Zn oxides read 0.45 to 0.75, and no oxide of Hf or Zr could be checked. Other temperatures are nearly unchecked, and the cold values can be much lower still, as Si₃N₄'s was at 100 K.", "at_300_k_w_per_m_k": 0.796, "along_x_y_and_z_at_300_k_w_per_m_k": [0.839, 0.799, 0.751], "by_temperature_w_per_m_k": {"100 K": 0.411, "150 K": 0.557, "200 K": 0.665, "250 K": 0.742, "300 K": 0.796, "400 K": 0.864, "500 K": 0.901, "600 K": 0.923}}, "dielectric_response": {"method": "Perturbation theory in r²SCAN+rVV10 by our DFT code, on a shifted 2×2×2 mesh, with the ions' part from the harmonic modes at Γ. One soft mode can dominate that part in a cell.", "known_error": "These weren't themselves checked against measurements. In 356 oxide cells both constants were a median 2% above those of a method in VASP, whose static constant erred by about 25% against measured oxides. That one was 1.6 to 1.8 times too high for five of nine films with much La or Zr, and only 0.4 to 0.6 of the four highest measured constants, those of Nb₂O₅, SrTa₂O₆, LaLuO₃ and a bismuth borate.", "electronic_dielectric_constant": 4.22, "static_dielectric_constant": 19.9, "mean_born_charges_e": {"Hf": 4.93, "La": 4.27, "O": -2.47, "Si": 3.46}}, "run_times": ["r²SCAN+rVV10 relaxation, perturbation theory with a field and Allen–Feldman sums in our DFT code (99 atoms): 934 s on 16 vCPUs (AMD EPYC)."]}